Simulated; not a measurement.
{"step": "CH3NH* → CH3* + NH*", "face": "C54-TiSi₂(131)", "about": "Part of a network of reactions for the thermal atomic layer deposition of TiSi2 on itself. The slab was cut from the crystal at rev-vdW-DF2's lattice (a = 4.805, b = 8.267, c = 8.541 Å), and is 7.5 Å thick, with its lowest 50% of atoms held and Si and Ti outermost. In rev-vdW-DF2 its surface energy is 10% above that of the lowest face that was tried, (111), at chemical potentials midway between those of the film's equilibria with its two neighbouring solids. In rev-vdW-DF2's tests of this slab with Cl, CO and an adatom, a finer k-mesh than the energies' moved an energy of adsorption by up to 0.01 eV (0.8%), a wider cell (where the site was the same) by 0.008 eV (0.5%), and more held layers by 0.01 eV (0.7%), where the percentages are of those energies' mean size. By rev-vdW-DF2's static energies this ending would take up more Si even at the film's Si-poor limit, so a lone fragment here binds to a face that would probably be partly covered. The film is taken to be this form of the crystal, though it may grow in another, or be amorphous.", "method": "Plane-wave PAW DFT in our DFT code. rev-vdW-DF2 made the structures and vibrations, from starts that learned potentials proposed, and r²SCAN+rVV10, optB88-vdW and RPBE are single points on those structures. optB88-vdW is close kin to rev-vdW-DF2, so their agreement shows little, and RPBE has no dispersion, so it binds large fragments too weakly. A star marks what is adsorbed. Each fragment is alone in its cell on a clean face, where a film that grows is crowded and rough. Energies are electronic, with no zero-point energy unless they say so. The slab is Ti24Si48, with its lowest 36 atoms held, in a cell of 1.11 nm² by 25 Å, with a dipole correction. Its k-mesh is 2×2 shifted for structures and 3×3 shifted for energies, which are extrapolated from a Gaussian smearing of 0.2 eV. Each energy had a search for lower electronic states. rev-vdW-DF2's also tested for a magnet, and the other methods have spin only where it found one. Wavenumbers are with the slab held still, so by the reduced mass the stretch of a bond to one of its atoms is too low, by up to about half where that atom is much the lighter. Reactants and products are each at their lowest found, and apart, from runs that aren't among those timed here. Atoms count as bonded within 1.22 times the sum of their covalent radii plus 0.1 Å, and hollows of different stacking aren't told apart.", "search": "The learned potential PET-MAD began 18 scans and 40 guesses with the bonds half made, and refined the lowest, which it also tried at 24 other places. Another learned potential climbed from 32 copies of the lowest tops. DFT tried 4 of the lowest paths, and a lower one may exist. Moves between sites and conformers are taken to be faster than the step. One calculator jumped between all these structures, which is the likely cause of any warning on its trajectory's energy.", "known_errors": ["Against 15 barriers of small molecules on Ru, Rh, Ir and NiAl, derived from measurements (three are those of functionals that match molecular beams, one of them RPBE), the mean absolute error was 0.41 eV (46% of the mean size) in rev-vdW-DF2, 0.50 (55%) in r²SCAN+rVV10, 0.35 (39%) in optB88-vdW and 0.16 (18%) in RPBE. On average rev-vdW-DF2 put the 7 from the gas 0.56 eV (77%) too low, the 5 splittings on the surface 0.29 eV (31%) too low and the 3 recombinations 0.28 eV (22%) too high. In rev-vdW-DF2, 29 differences between them of over 0.2 eV (0.87 on average) were 58% off, and 86% had the right sign. So rev-vdW-DF2 missed our pass mark (0.2 eV and 25%, with differences under 50% off and 85% right in sign). RPBE met it. Trends between faces are barely tested. No measured case had a halogen, a precursor or a large ligand, or was on Mo or a silicide.", "A random 162 steps were searched again on PET-MAD alone, about three times as hard and from another seed. In rev-vdW-DF2 its top was over 0.1 eV lower (about 14% of a typical barrier) in 24, and that much higher in 11. Only 10 of the lower ones were converged saddles that lead to the products, and those were at most 0.5 eV lower.", "As a test of the program alone, VASP made r²SCAN+rVV10 single points on the same structures for 1099 steps of smaller fragments without spin. Its barriers differed from our DFT code's by a mean 0.004 eV (0.6% of their mean size), and by at most 0.03."], "outcome": "The top is a saddle that was converged on DFT's forces, with a negative curvature along its mode. DFT relaxations from its two sides gave the structures before and after it. Those could stop at 0.05 eV/Å, so either may be a shelf and no true minimum.", "top_above_the_reactants_eV": {"rev-vdW-DF2": 1.22, "r²SCAN+rVV10": 1.26, "optB88-vdW": 1.25, "RPBE": 1.44, "range": "0.22 eV, 17% of their mean size (0.04 eV without RPBE)"}, "reaction_energy_eV": {"rev-vdW-DF2": -0.89, "r²SCAN+rVV10": -1.04, "optB88-vdW": -0.91, "RPBE": -0.74, "range": "0.30 eV, 34% of their mean size (0.15 eV without RPBE)", "signs": "agree"}, "rates": {"about": "By transition-state theory, at kT/h over the highest in free energy of the top and the two sides, with no tunnelling, diffusion or count of equivalent paths. Where two fragments meet, a constant is per site, and is to be multiplied by both coverages. The adsorbate's atoms vibrate harmonically on a rigid slab, with imaginary modes and those under 50 cm⁻¹ raised to that, which understates the entropy of what is loosely bound.", "°C": [200, 300, 400], "forward": {"rev-vdW-DF2_zero_point_change_to_the_top_eV": -0.14, "rev-vdW-DF2_prefactor_over_the_top_at_300_°C_per_s": "5.8e+12", "log10_rate_constant_per_s": {"rev-vdW-DF2": [1.1, 3.2, 4.7], "r²SCAN+rVV10": [0.7, 2.9, 4.4], "optB88-vdW": [0.8, 3.0, 4.5], "RPBE": [-1.3, 1.3, 3.0], "range": [2.4, 1.9, 1.7], "range_without_RPBE": [0.4, 0.3, 0.3]}}, "backward": {"rev-vdW-DF2_zero_point_change_to_the_top_eV": -0.01, "rev-vdW-DF2_prefactor_over_the_top_at_300_°C_per_s": "1.1e+13", "log10_rate_constant_per_s": {"rev-vdW-DF2": [-9.3, -5.4, -2.6], "r²SCAN+rVV10": [-11.3, -7.0, -4.0], "optB88-vdW": [-9.8, -5.8, -3.0], "RPBE": [-10.2, -6.1, -3.2], "range": [2.0, 1.6, 1.4], "range_without_RPBE": [2.0, 1.6, 1.4]}}}, "in_rev-vdW-DF2": {"apart": {"CH3NH*": "N to 1 Si and 1 Ti", "CH3*": "C to 1 Si", "NH*": "N to 1 Si and 2 Ti"}, "along_the_path": {"before": {"eV_against_the_top_on_the_structures_mesh": -0.83, "parting_C1–N5_Å": 1.47, "bonded": "N to 1 Si and 1 Ti"}, "top": {"eV_against_the_top_on_the_structures_mesh": 0.0, "parting_C1–N5_Å": 1.89, "bonded": "C to 1 Ti; H to 1 Ti; N to 1 Si and 2 Ti"}, "after": {"eV_against_the_top_on_the_structures_mesh": -1.63, "parting_C1–N5_Å": 2.94, "bonded": "C to 1 Ti; N to 1 Si and 2 Ti"}}, "at_the_top": {"bonds_to_the_slab_Å": {"C1–Ti(s)": [2.18], "H4–Ti(s)": [2.07], "N5–Si(s)": [1.8], "N5–Ti(s)": [2.17, 2.34]}, "own_bonds_Å": {"C1–H2": 1.11, "C1–H3": 1.09, "C1–H4": 1.13, "N5–H6": 1.02}, "bader_charge_e": -1.05, "bader_charges_e": {"C1": -0.13, "H2": 0.05, "H3": 0.07, "H4": 0.03, "N5": -1.46, "H6": 0.4}, "work_function_eV": {"clean": 4.38, "with_it": 3.73}, "d_band_centre_of_the_bonded_atoms_when_clean_eV": 1.09, "largest_move_of_a_slab_atom_Å": 0.19, "wavenumbers_cm-1": "592i 105 192 225 344 353 496 597 712 842 1035 1125 1353 1461 2679 2926 3106 3427", "structure_Å": "C1 0.00 0.00 2.09; H2 -1.06 -0.32 2.14; H3 0.53 -0.15 3.03; H4 0.13 1.08 1.81; N5 0.96 -1.24 1.05; H6 1.19 -1.81 1.86; Ti(s) -0.44 0.31 -0.02; Ti(s) 0.46 -2.55 -0.60; Si(s) 2.24 -0.68 -0.09"}}, "run_times": ["a search for a fragment's poses with the learned potential PET-MAD (78 atoms): 265 s on 16 vCPUs (Intel Xeon).", "a search for a step's saddles with the learned potential PET-MAD (78 atoms): 1,017 s on 16 vCPUs (AMD EPYC).", "rev-vdW-DF2 search for a saddle and its ends in our DFT code, with the learned potential PET-MAD choosing the steps, 2 runs (78 atoms): 518 to 3,606 s each on 16 vCPUs (AMD EPYC, Intel Xeon).", "rev-vdW-DF2 relaxation of a slab in our DFT code (72 atoms): 31 s on 16 vCPUs (AMD EPYC).", "rev-vdW-DF2 single point on a slab in our DFT code, with a search for lower electronic states, 3 runs (72 to 78 atoms): 14 to 344 s each on 16 vCPUs (AMD EPYC).", "r²SCAN+rVV10 single point on a slab in our DFT code, with a search for lower electronic states, 2 runs (72 to 78 atoms): 104 to 295 s each on 16 vCPUs (AMD EPYC, Intel Xeon).", "optB88-vdW single point on a slab in our DFT code, with a search for lower electronic states, 2 runs (72 to 78 atoms): 31 to 64 s each on 16 vCPUs (AMD EPYC).", "RPBE single point on a slab in our DFT code, with a search for lower electronic states, 2 runs (72 to 78 atoms): 40 to 79 s each on 16 vCPUs (Intel Xeon).", "searches for saddles and their ends with a learned potential, and not DFT (78 atoms): 7 s on one shared H100.", "rev-vdW-DF2 force constants of an adsorbate by finite differences in our DFT code (78 atoms): 519 s on 16 vCPUs (AMD EPYC)."]}